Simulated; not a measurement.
{"formula": "MgSn(BO3)2", "space_group": "R-3", "property": "vacancy", "of": {"defect": "Mg vacancy", "charge": 0}, "method": {"name": "r²SCAN supercell, relaxed in a fixed cell", "program": "our DFT code", "known_error": "In 25 pure metals the vacancy's energy was 0.3 eV from the measured one on average and up to 1.1 eV off, and five vacancies other than O's in compounds with a gap were 0.2 to 1.1 eV too low; no alloy or metallic compound was checked, and of magnetic compounds only two oxides, whose O vacancies were 0.3 and 0.9 eV too high."}, "notes": ["It is in a supercell of 130 atoms that repeats every 11.0 Å.", "In the compound the chemical potential of Mg is at most its element's, and wherever it is lower, the vacancy costs less by as much.", "Only the neutral defect was calculated, though in a crystal with a gap a charged one may cost less.", "The values leave out spin–orbit coupling.", "The remaining notes are on the crystal's structure and ground state.", "The gap in r²SCAN is typically 20 to 30% too narrow, by our tests."], "caution": "Some of these results are doubtful; see the notes after them.", "structure": {"cell": {"a": 4.715, "c": 14.937}, "sites": [["Mg", "3a", 0, 0, 0], ["Sn", "3b", 0, 0, 0.5], ["B", "6c", 0, 0, 0.248], ["O", "18f", 0.0024, 0.2932, 0.2485]], "relaxed_in": "r²SCAN", "starting_structure": "a calculated one from the Materials Project"}, "values": {"formation_energy_with_its_atom_put_in_its_element_eV": 11.11, "the_same_with_no_atom_moved_eV": 11.41, "element_as": "hcp Mg (space group P6_3/mmc)", "change_of_net_moment_muB": 2.0}, "ground_state": {"method": "r²SCAN", "program": "our DFT code", "energy_above_hull_meV_per_atom": 0, "magnetic_order": "none"}, "repeats": [{"of": "a vacancy", "report": ["Vacancy of Mg, by VASP in r²SCAN, with the atoms where our DFT code left them: 11.11 eV, against hcp Mg (space group P6_3/mmc). It has a moment of 2.00 μB.", "It ran on the relaxation's k-points, where it gave 11.11 eV, and takes the first calculation's correction for finer ones. Its own bands weren't checked for crowding by electrons or holes.", "The repeat keeps the first calculation's atoms and supercell, so it doesn't show whether a lower form was missed, or test the supercell's size."]}], "notes_on_the_results": {"notes": ["Relaxing moves the nearest atoms: 6 O by 0.10 Å outwards.", "The crystal's gap in r²SCAN is 4.68 eV, and the vacancy leaves 0.6 electrons in it, about 0.3 eV above the valence band, and 2.0 empty states about 0.3 eV above the valence band. Further filled levels lie up to about 0.3 eV above the valence band.", "Many real oxides, nitrides and halides trap a hole on one or two anions beside a cation's vacancy, and a functional without exact exchange tends to spread it. So such a vacancy's empty levels may lie much deeper in the gap, and nothing here shows that it is a shallow acceptor.", "A learned potential (PET-OMat) gave DFT its first guess, and found no other low minimum by pushing the atoms around this vacancy. Two further starting structures for DFT had a new bond between two of the vacancy's anions. Those gave no clearly lower form."]}, "run_times": {"this_property": ["The learned potential PET-OMat, relaxations of a supercell with a vacancy (129 atoms, 1 defect position): 94 s on 16 vCPUs (AMD EPYC).", "Our DFT code, r²SCAN relaxation in a fixed cell, 7 runs (2×2×2 k-mesh): from 24 s (130 atoms, 5 steps) to 1.7 min (129 atoms, spin-polarised, 5 steps) on 16 vCPUs (AMD EPYC), summing to 7.6 min.", "Our DFT code, r²SCAN single point, 14 runs (129 atoms, spin-polarised): from 30 s to 2.4 min (both of those: 2×2×2 k-mesh) on 16 vCPUs (AMD EPYC), summing to 16 min.", "Our DFT code, r²SCAN single point, 2 runs (10 atoms): 10 s (104 k-points) and 24 s (351 k-points) on 4 vCPUs (AMD EPYC).", "Together these used 6.6 vCPU-hours.", "Its runs, timed or not, include those on the perfect crystal, but not any shared ones behind its element's energy."]}}